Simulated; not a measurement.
{"formula": "Sr7Mn4O15", "space_group": "P2_1/c", "property": "lattice thermal conductivity", "of": {"temperature_K": 300}, "method": {"name": "the phonons' Boltzmann equation with three-phonon, four-phonon and isotope scattering but none by spins, and wave-like tunnelling between branches, on forces from r²SCAN+U", "program": "The DFT code, phono3py 4.13 and FourPhonon 1.3, with our own scripts for the force constants", "known_error": "In our test of r²SCAN near 300 K on 44 crystals that are bonded in three dimensions, it lay typically 13% above single crystals' measured values and 50% above polycrystals', and one in ten was off by a factor of 2. None of those was a metal or a magnet, or held hydrogen."}, "notes": ["The crystal is taken as perfectly ordered, and any mixing of its elements on one kind of site, as in a solid solution, would usually lower the conductivity, and greatly if their masses differ widely.", "The conductivity is a mean over directions, for the perfect lattice as it is at 0 K, whether or not that survives to this temperature.", "The force constants were fitted to the forces in 70 randomly displaced supercells, with Born charges found by perturbation theory with PBEsol+U, on the crystal as relaxed in that, with a U of 3.9 eV on Mn.", "The forces are those of the antiferromagnetic state that was calculated, at 0 K. Heat that the spins carry is left out, and so is their scattering of phonons. That scattering would lower the lattice's part, above all where the spins are disordered. In our test at 300 K, MnF₂, MnO and MnTe, and NiO and Fe₂O₃ with a U, came out at 0.7 to 1.4 times their measured conductivities, but Cr₂O₃ at 3.4 times.", "The strongest bonds set the cubic forces' share, which says little of a loosely held atom.", "The carriers' medians are weighted by the heat that each mode carries, and that of the free path needn't be the product of the other two. These medians follow whichever modes still carry the heat, so more scattering can raise them.", "Branches are counted from the lowest at each wavevector.", "The phonons' mesh has 75 wavevectors, and a listed mode's share of the heat is that of all its equivalent wavevectors together. The modes nearest Γ also stand for the longer waves that the mesh misses, so their shares, and those of the lowest frequencies, depend on the mesh.", "Tunnelling between branches is in the conductivity, and is left out of the shares of the heat and of the medians.", "An element's sites are numbered in the order in which the structure lists them.", "The heat capacity and the diffusivity too are the vibrations' alone.", "Wavevectors q are in the reciprocal axes of the conventional cell.", "The remaining notes are on the crystal's structure and ground state.", "In our tests on oxides, the gap in r²SCAN with a U missed measured ones by 0.5 eV on average, and was about as often too wide as too narrow.", "r²SCAN+U can choose the wrong magnetic order, or give one to a crystal that really has none."], "structure": {"cell": {"a": 6.821, "b": 9.629, "c": 10.378, "beta": 91.85}, "sites": [["Sr", "2a", 0, 0, 0], ["Sr", "4e", 0.1493, 0.1497, 0.303], ["Sr", "4e", 0.3223, 0.0026, 0.6677], ["Sr", "4e", 0.4982, 0.6859, 0.4655], ["Mn", "4e", 0.0758, 0.666, 0.9259], ["Mn", "4e", 0.2784, 0.6693, 0.7212], ["O", "2c", 0, 0, 0.5], ["O", "4e", 0.007, 0.6008, 0.7537], ["O", "4e", 0.1629, 0.245, 0.5479], ["O", "4e", 0.1784, 0.6754, 0.3377], ["O", "4e", 0.1831, 0.7246, 0.083], ["O", "4e", 0.3372, 0.5818, 0.8842], ["O", "4e", 0.3396, 0.5185, 0.6237], ["O", "4e", 0.476, 0.2473, 0.7879]], "relaxed_in": "r²SCAN+U (U = 1.7 eV on Mn)", "starting_structure": "a calculated one from the Materials Project"}, "values": {"conductivity_W_per_m_K": 1.7, "conductivity_by_axis_W_per_m_K": {"a": 1.6, "b": 1.7, "c": 1.8}, "isotopically_pure_conductivity_W_per_m_K": 1.7, "conductivity_in_100_nm_grains_W_per_m_K": 1.5, "conductivity_by_axis_within_one_100_nm_grain_W_per_m_K": {"a": 1.3, "b": 1.5, "c": 1.6}, "frequency_below_which_heat_is_carried_in_100_nm_grains_cm-1": {"50%": 58, "90%": 394}, "percent_of_heat_by_the_lowest_three_branches_in_100_nm_grains": 55, "lattice_thermal_diffusivity_mm2_per_s": 0.67, "isochoric_heat_capacity_MJ_per_m3_K": 2.52, "heat_carriers": {"median_free_path_nm": 17, "median_speed_km_per_s": 2.9, "median_lifetime_ps": 5.5, "percent_of_heat_capacity_that_carries_half_the_heat": 0.45}, "frequency_below_which_heat_is_carried_cm-1": {"50%": 51, "90%": 313}, "percent_of_heat_by_frequency_cm-1": {"0 to 100": 74, "100 to 200": 11, "200 to 300": 4, "300 to 400": 2, "400 to 500": 3, "500 to 600": 3, "over 600": 3}, "percent_of_heat_by_branch": {"1": 26, "2": 27, "3": 8, "4": 5, "5": 2, "6": 1, "7 to 156": 30}, "modes_that_carry_the_most_heat": [{"branch": 3, "at": "q = (0, 1/5, 0)", "equivalent_wavevectors": 2, "frequency_cm-1": 42, "speed_km_per_s": 5.8, "lifetime_ps": 9.9, "percent_of_heat": 5.7}, {"branch": 2, "at": "q = (1/5, 0, 0)", "equivalent_wavevectors": 2, "frequency_cm-1": 35, "speed_km_per_s": 3.4, "lifetime_ps": 16, "percent_of_heat": 5.2}, {"branch": 1, "at": "q = (1/5, 0, 0)", "equivalent_wavevectors": 2, "frequency_cm-1": 33, "speed_km_per_s": 3.1, "lifetime_ps": 16, "percent_of_heat": 4.4}, {"branch": 1, "at": "q = (0, 1/5, 1/3)", "equivalent_wavevectors": 4, "frequency_cm-1": 41, "speed_km_per_s": 3.0, "lifetime_ps": 9.3, "percent_of_heat": 4.3}, {"branch": 2, "at": "q = (0, 0, 1/3)", "equivalent_wavevectors": 2, "frequency_cm-1": 36, "speed_km_per_s": 3.2, "lifetime_ps": 10, "percent_of_heat": 3.6}, {"branch": 1, "at": "q = (0, 0, 1/3)", "equivalent_wavevectors": 2, "frequency_cm-1": 34, "speed_km_per_s": 3.0, "lifetime_ps": 12, "percent_of_heat": 3.5}, {"branch": 2, "at": "q = (0, 1/5, 0)", "equivalent_wavevectors": 2, "frequency_cm-1": 25, "speed_km_per_s": 3.4, "lifetime_ps": 17, "percent_of_heat": 3.3}, {"branch": 1, "at": "q = (1/5, 1/5, 0)", "equivalent_wavevectors": 4, "frequency_cm-1": 38, "speed_km_per_s": 2.9, "lifetime_ps": 8.6, "percent_of_heat": 3.2}], "heat_capacity_weighted_anharmonic_linewidth_percent_of_frequency": 2.7, "cubic_forces_at_classical_thermal_displacements_percent_of_harmonic": 14, "four_phonon_percent_of_heat_carrying_phonons_scattering": 13, "tunnelling_percent_of_conductivity": 34}, "ground_state": {"method": "r²SCAN+U", "program": "dft", "energy_above_hull_meV_per_atom": 0, "magnetic_order": "antiferromagnetic"}, "notes_on_the_results": {"notes": ["The conductivity would be 11% higher without four-phonon scattering, and unchanged in the relaxation-time approximation.", "Our own correction for the longest sound waves, which phono3py's mesh samples poorly, gives 14% of the conductivity.", "The grains' walls are taken to scatter every phonon. The conductivity in grains includes 0.57 W/(m K) of tunnelling, which was calculated again with the walls' scattering added to the modes' widths. The values by axis within one grain include tunnelling.", "Tunnelling isn't calculated again for the mean values without four-phonon scattering and with one isotope of each element, but is held at 0.57 W/(m K).", "By the fitted force constants, the lowest optical mode at Γ is 61 cm⁻¹, with 59% of its kinetic energy on Sr (30% on Sr3 and 18% on Sr1) and 39% on O (10% on O7); and the lowest mode of the waves that double the cell, at q = (0, 1/2, 0), is 48 cm⁻¹, with 67% of its kinetic energy on Sr (33% on Sr3 and 16% on Sr4), 20% on O and 14% on Mn. A mode can be low because its atoms are heavy, so these shares needn't show which atom is held most loosely.", "A separate calculation of its harmonic spectrum, by frozen waves, found no imaginary mode at its own wavevectors."]}, "run_times": {"this_property": ["Drawing of randomly displaced supercells: 8 s on 4 vCPUs (Intel Xeon).", "r²SCAN+U single point, 74 runs (spin-polarised): from 23 s (208 atoms, 1 k-point) to 7.4 min (260 atoms, 4 k-points) on 16 vCPUs, summing to 2.4 h.", "PBEsol+U single point, 2 runs (52 atoms, spin-polarised): 24 s (16 k-points) and 91 s (60 k-points) on 16 vCPUs (Intel Xeon).", "PBEsol+U relaxation (52 atoms, 16 k-points, spin-polarised, 5 steps): 49 s on 16 vCPUs (Intel Xeon).", "PBEsol+U single point with band energies, 3 runs (52 atoms, 60 k-points, spin-polarised): from 89 s (bands at 15 k-points) to 3.1 min (bands at 48 k-points) on 16 vCPUs (Intel Xeon), summing to 6.8 min.", "PBEsol+U DFPT permittivity and Born charges with their ground state (52 atoms, 24 k-points, further k-points of its own for the field's response, spin-polarised): 6.1 min on 16 vCPUs (Intel Xeon).", "phono3py and FourPhonon, phonon Boltzmann transport with three-phonon scattering and randomly sampled four-phonon processes, after a fit of force constants to given forces (52 atoms, 75 three-phonon q-points): 25 min on 16 vCPUs (AMD EPYC).", "Together these used 49 vCPU-hours."]}}